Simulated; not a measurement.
{"formula": "Ba2NiRhSi2", "space_group": "P-4m2", "property": "magnetocrystalline anisotropy and orbital moments", "method": {"name": "r²SCAN with spin–orbit coupling, in the projected form, by second variation, summed by tetrahedra", "program": "dft", "known_error": "On 20 ferromagnetic metals in our tests, given their measured structures and orders, it had the measured easy direction for 16 and the anisotropy constant within a factor of two for 10, but another order can reverse its sign. r²SCAN has no unique form for spins that can tilt. On 60 random magnets with small cells, in the DFT code but with smearing, older PAW data and coarser k-meshes, the spin–orbit part in its multicollinear form, which we trust less, differed from the projected form's by a median of 21%, and had the other sign for 6. In the projected form, second variation came within 10% of self-consistent runs for 56 of the 58 of those that had both."}, "notes": ["The anisotropy is for 0 K, and includes the dipolar energy. We haven't tested the orbital moments against measurements."], "caution": "The crystal's structure or ground state is in some doubt; see the notes after the results.", "structure": {"cell": {"a": 3.988, "c": 10.137}, "sites": [["Ba", "2g", 0, 0.5, 0.2937], ["Ni", "1a", 0, 0, 0], ["Rh", "1b", 0.5, 0.5, 0], ["Si", "2g", 0, 0.5, 0.8805]], "relaxed_in": "r²SCAN+rVV10", "starting_structure": "a calculated one from the Open Quantum Materials Database"}, "values": {"anisotropy_constant_MJ_per_m3": -0.01, "anisotropy_energy_meV_per_magnetic_atom": -0.01, "easy_plane_at_right_angles_to": "c", "direction_is_clear_of_the_k_point_error": true, "orbital_moments_μB": {"spins along c": {"Ni": 0.014, "Rh": 0.003}, "spins along a": {"Ni": 0.006, "Rh": 0.003}}}, "ground_state": {"method": "r²SCAN+rVV10", "program": "dft", "energy_above_hull_meV_per_atom": 39, "magnetic_order": "antiferromagnetic", "kind_of_order_is_decided_in_this_method": false}, "notes_on_the_results": {"notes": ["In the calculated order, spins are parallel out to 8.92 Å, and opposed in all of the Ni–Ni pairs at 10.14 Å and in all at 10.89 Å. The real crystal's pattern can be another.", "Spin–orbit coupling is added to the collinear state by second variation. In r²SCAN the spin moments within atomic spheres are Ni ±0.21, Rh ±0.09 μB.", "The spins lie in the plane at right angles to c. Along c they cost 0.0105 meV per magnetic atom more, so K = −0.0104 MJ/m³, to within about 0.0030 from the k-points and how they are summed.", "In meV per magnetic atom, the energy along a less that along c is made of −0.0038 from spin–orbit coupling in second variation with smearing, −0.0061 from removing the smearing and −0.0006 from the dipolar fields between the atoms (without a sample's shape). Half the change in each element's spin–orbit energy is Ba −0.0054, Ni −0.0007, Rh +0.0026, Si +0.0002. That splits what two elements cause together equally between them, and would add up to the first part if second order were exact. The shares leave out what removing the smearing adds, so they are at best a rough guide to which element causes the anisotropy.", "Orbital moments are means over a site's atoms, projected on orthogonalised (Löwdin) atomic orbitals, in second variation, and positive where parallel to the atom's spin.", "The dipolar part is summed over the spin density of the run without spin–orbit coupling. It leaves out each atom's field on itself, taking an atom to be all the points that lie nearest to it.", "In its projected form, r²SCAN sees the spin density only along the direction that is being tested, so a tilt of the spins away from that direction has no exchange field.", "The finest k-mesh has 1,296 points. The directions' energies are summed on it by tetrahedra, which have no smearing but converge more slowly with the k-mesh. The density, the spin and orbital moments and the elements' shares have a Gaussian smearing of 0.1 eV. The PAW data and the cutoff, of 528 eV, are the defaults of the DFT code.", "The remaining notes are on the crystal's structure and ground state.", "The magnetic order is undecided, since the lowest states are too close to rank with confidence. DFT often gives a metal weak moments that the real one lacks, so this one's may not be real."]}, "run_times": {"this_property": ["r²SCAN single point (12 atoms, 162 k-points, spin-polarised): 37 s on 4 vCPUs (Intel Xeon).", "NumPy and SciPy, dipolar sum over the spin density: 5 s on 4 vCPUs (Intel Xeon).", "r²SCAN single point with force-theorem magnetic anisotropy, continued from the converged state, 2 runs (12 atoms, 162 k-points, spin-polarised): 82 s and 5.3 min (1,296-point k-mesh for the non-self-consistent bands) on 4 vCPUs (Intel Xeon).", "Together these used 30 vCPU-minutes."]}}